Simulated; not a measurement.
{"formula": "K2U3O8(TeO3)2", "space_group": "P-1", "property": "relaxed structure and formation energy", "method": {"name": "r²SCAN", "program": "dft", "known_error": "On compounds of Pa to Cm in our tests, with or without rVV10, it missed over 50 measured formation enthalpies by 0.07 to 0.08 eV per atom and 147 volumes by 2.2% on average."}, "notes": ["The values with spin–orbit coupling rest on a further run, with no atom moved. All the others leave it out. With Pa to Cm we haven't tested the coupling's effect on the formation energy against measurement, and it can differ much between functionals and between programs.", "The hull is built from a list of measured and predicted phases of these elements, in the same method. Most of those were relaxed by a learned potential and then loosely by DFT, which in a few left the potential's cell as it was.", "In our tests the cohesive energies of Th to Cm missed by up to 1 eV per atom.", "A label such as U1 counts that element's sites, in the structure's order.", "The formation energy is relative to bcc K, α-U, trigonal Te and O₂ molecules.", "Our list of phases has no other structure of this formula, so none was compared.", "Uranium has no stable isotope, so this crystal is radioactive.", "Where empty 5f levels set the gap, that in r²SCAN can be far narrower than a hybrid functional's, and we haven't tested it against measurement.", "With spin–orbit coupling a gap in r²SCAN is usually too narrow, so it needn't be nearer the real one than the gap without."], "structure": {"cell": {"a": 6.918, "b": 7.005, "c": 7.995, "alpha": 101.92, "beta": 104.01, "gamma": 99.18}, "sites": [["K", "2i", 0.3973, 0.704, 0.8398], ["U", "1a", 0, 0, 0], ["U", "2i", 0.1673, 0.6015, 0.2377], ["Te", "2i", 0.3168, 0.1616, 0.4863], ["O", "2i", 0.0095, 0.681, 0.9758], ["O", "2i", 0.0513, 0.3971, 0.675], ["O", "2i", 0.1908, 0.9606, 0.2715], ["O", "2i", 0.2344, 0.0354, 0.933], ["O", "2i", 0.2637, 0.3575, 0.3646], ["O", "2i", 0.397, 0.6105, 0.1611], ["O", "2i", 0.4093, 0.8082, 0.5184]], "relaxed_in": "r²SCAN", "before_relaxation": {"source": "a measured one from the Crystallography Open Database", "space_group": "P-1", "cell": {"a": 6.799, "b": 7.012, "c": 7.897, "alpha": 101.85, "beta": 102.97, "gamma": 100.08}, "sites": [["K", "2i", 0.398, 0.7071, 0.84], ["U", "1a", 0, 0, 0], ["U", "2i", 0.167, 0.6002, 0.2358], ["Te", "2i", 0.3118, 0.161, 0.4824], ["O", "2i", 0.0114, 0.6812, 0.977], ["O", "2i", 0.0543, 0.3989, 0.6742], ["O", "2i", 0.198, 0.9575, 0.2682], ["O", "2i", 0.2335, 0.0364, 0.925], ["O", "2i", 0.2525, 0.3468, 0.3555], ["O", "2i", 0.4022, 0.608, 0.1583], ["O", "2i", 0.4095, 0.8003, 0.5177]]}}, "values": {"formation_energy_eV_per_atom": -2.566, "energy_above_hull_meV_per_atom": 0, "cohesive_energy_eV_per_atom": 5.54, "band_gap_eV": 2.24, "gap_is_direct": true, "least_direct_gap_eV": 2.24, "density_g_per_cm3": 5.89, "volume_Å3_per_atom": 17.08, "magnetic_order": "none", "formation_energy_with_spin_orbit_eV_per_atom": -2.581, "band_gap_with_spin_orbit_eV": 1.89, "least_direct_gap_with_spin_orbit_eV": 1.9, "dimensions_of_bonding": 3, "is_polar": false, "nearest_neighbours_Å": {"U–O": 1.81, "Te–O": 1.87, "K–O": 2.78}, "neighbours": {"K": "8 O at 2.78 to 3.20 Å [2 more O at 3.79 to 3.87 Å]", "U1": "6 O (2 at 1.82, 2 at 2.22 and 2 at 2.35 Å, the nearest two 180° apart)", "U2": "7 O (2 at 1.81 to 1.83 and 5 at 2.27 to 2.45 Å, the nearest two 177° apart) [distorted UO₇ pentagonal bipyramid]", "Te": "3 O (1 at 1.87, 1 at 1.88 and 1 at 1.89 Å) [TeO₃ trigonal pyramid]", "O1": "3 U (1 at 2.22, 1 at 2.27 and 1 at 2.34 Å) and 1 K at 3.12 Å", "O2": "1 U at 1.81 Å and 1 K at 2.78 Å", "O3": "1 Te at 1.89 Å and 2 U at 2.35 and 2.45 Å", "O4 and O6": "1 U at 1.82 to 1.83 Å and 2 K at 2.78 to 2.83 Å", "O5": "1 Te at 1.87 Å, 1 U at 2.27 Å and 1 K at 3.20 Å", "O7": "1 Te at 1.88 Å, 1 U at 2.45 Å and 1 K at 2.83 Å"}, "shortest_distances_of_other_pairs_Å": {"U–U": 3.78, "K–U": 3.98}, "lowest_mixture_of_other_formulas": [{"formula": "K4U5O15(TeO3)2", "space_group": "P-1", "share_of_atoms": 0.762, "formation_energy_eV_per_atom": -2.744, "structure_is_from": "the Materials Project"}, {"formula": "UTe3O9", "space_group": "Pa-3", "share_of_atoms": 0.155, "formation_energy_eV_per_atom": -1.762}, {"formula": "UTeO5", "space_group": "Pbcm", "share_of_atoms": 0.083, "formation_energy_eV_per_atom": -2.354, "structure_is_from": "the Materials Project"}], "energy_above_that_mixture_meV_per_atom": -7}, "measured": ["Measured at an unlisted temperature: a = 6.799 Å, b = 7.012 Å, c = 7.897 Å, α = 101.85°, β = 102.97° and γ = 100.08° (Woodward et al., Journal of Solid State Chemistry 177, 3971, 2004; COD 1536664). The relaxed volume is 2.7% larger. In the measured cell, the relaxed fractional coordinates put every atom within 0.10 Å of its measured place.", "Measured: volume 16.63 Å³/atom (diffraction)."], "notes_on_the_results": {"notes": ["DFT reaches this structure both by itself and after a learned potential has taken the relaxation's first steps. No distortion of lower symmetry was looked for, except any that an order of spins or orbitals brings, so the crystal may be unstable against one.", "Through its 6 O, U1 shares edges with 2 U, and corners with 2 U (U–O–U 132°) and 2 Te. Through its 7 O, U2 shares edges with 2 U, and corners with 1 U and 3 Te. Through its 3 O, Te shares corners with 4 U. That count leaves out K.", "The relaxed crystal is itself among the listed phases, one from the Materials Project, and the Materials Project or the COD lists a sample in its space group.", "No moments survive from a start with parallel spins.", "The band gap is direct, at Γ. The conduction bands are as low at the zone-boundary point k = (0.5, 0, −0.5), to within 0.01 eV. Here k is in the reciprocal axes of the conventional cell."]}, "run_times": {"relaxation_and_ground_state": ["The learned potential PET-OMat, first guess at the structure, which DFT may not use (21 atoms): 12 s on 4 vCPUs (AMD EPYC).", "r²SCAN single point, 3 runs (21 atoms): from 31 s (36 k-points, spin-polarised) to 46 s (120 k-points) on 16 vCPUs (AMD EPYC), summing to 1.8 min.", "r²SCAN single point (21 atoms, 18 k-points): 37 s on 4 vCPUs (AMD EPYC).", "r²SCAN relaxation, 2 runs (21 atoms): 46 s (18 k-points, 7 steps) and 1.9 min (36 k-points, 13 steps) on 16 vCPUs (AMD EPYC).", "r²SCAN single point with band energies, 2 runs (21 atoms, 36 k-points): 20 s (bands at 30 k-points) and 32 s (bands at 140 k-points) on 16 vCPUs (AMD EPYC).", "r²SCAN+SOC single point with band energies, 2 runs (21 atoms, 18 k-points): 1.8 min (bands at 13 k-points) and 23 min (with a search for the band edges over many further k-points) on 16 vCPUs (AMD EPYC).", "Together these used 8.2 vCPU-hours."]}}